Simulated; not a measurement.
{"formula": "Cs2Na12S7", "space_group": "P-3", "property": "effective masses", "method": {"name": "r²SCAN without spin–orbit coupling or phonons, as the bare bands' conductivity masses, averaged over each edge's carriers at 300 K", "program": "The DFT code and BoltzTraP2 26.3.1", "known_error": "In our tests against HSE06 with spin–orbit coupling, r²SCAN's mean masses were 8% off for the electrons of 12 semiconductors and 13% off for the holes of nine, which were mostly too light."}, "notes": ["A carrier's mass is the harmonic mean over directions.", "The distance to the next band is the least at one k-point, among the states within 0.1 eV of the edge.", "Values are capped at 50 mₑ. A heavier mass is only rough, and the interpolation's noise can make it far too light.", "The remaining notes are on the crystal's structure and ground state.", "The gap in r²SCAN is typically 20 to 30% too narrow, by our tests."], "structure": {"cell": {"a": 11.352, "c": 4.501}, "sites": [["Cs", "2d", "1/3", "2/3", 0.2468], ["Na", "6g", 0.0592, 0.4348, 0.7511], ["Na", "6g", 0.1159, 0.2499, 0.245], ["S", "1a", 0, 0, 0], ["S", "6g", 0.1041, 0.7031, 0.7435]], "relaxed_in": "r²SCAN", "starting_structure": "a calculated one from the Alexandria database"}, "values": {"electron_mass_mₑ": 0.3, "electron_density_of_states_mass_mₑ": 0.3, "effective_density_of_conduction_states_at_300_K_per_cm3": 4.1e+18, "conduction_bottom_at": "Γ", "distance_to_the_next_conduction_band_eV": 1.33, "hole_mass_mₑ": 1.8, "hole_masses_by_direction_mₑ": {"in the ab plane": "over 50", "along c": 0.6}, "hole_density_of_states_mass_mₑ": 5.4, "effective_density_of_valence_states_at_300_K_per_cm3": 3.1e+20, "valence_top_at": "M", "distance_to_the_next_valence_band_eV": 0.35}, "ground_state": {"method": "r²SCAN", "program": "dft", "energy_above_hull_meV_per_atom": 27, "magnetic_order": "none"}, "notes_on_the_results": {"notes": ["The valence band comes within 0.02 eV of its top at Γ too.", "Holes, whose edge lies at M: 5900 mₑ in the ab plane and 0.60 along c, with a harmonic mean of 1.80. Their band comes within 0.02 eV of that edge at Γ, where the gap counts as direct. Their density-of-states mass, with all bands and valleys, is 5.40 mₑ. At the edge's own wavevector, the next band lies 0.47 eV lower. Among the states within 0.1 eV of the edge, that vertical distance falls to about 0.35 eV."]}, "run_times": {"this_property": ["r²SCAN single point with band energies, 6 runs (21 atoms, 20 k-points): from 7 s (bands at 23 k-points) to 41 s (bands at 320 k-points) on 16 vCPUs, summing to 2.5 min.", "r²SCAN single point with band energies (21 atoms, 20 k-points, bands at 1 k-point): 6 s on 4 vCPUs (Intel Xeon).", "BoltzTraP2, band interpolation and Boltzmann transport (21 atoms, 4 bands, 411 irreducible k-points): 15 s on 4 vCPUs (AMD EPYC).", "Together these used 41 vCPU-minutes."]}}